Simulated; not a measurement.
{"material": "amorphous Sn₇₀Mg₃₀ oxide", "nominal_atomic_percent": {"Mg": 11.11, "O": 62.96, "Sn": 25.93}, "how_its_cells_were_made": "The learned potential PET-MAD-S 1.6 cooled 6 melts of about 100 atoms (starting temperature 3300 to 3800 K) at 72 to 84 K/ps, with its pressure corrected to DFT's, to 45% of their starting temperature, and then to 300 K in a few ps. VASP, in r²SCAN+rVV10 without spin, then relaxed each glass's atoms and volume at 0 K. Springs kept the hot anions from pairing. So fast a quench leaves more disorder than a real glass has, and the composition may really crystallise or unmix.", "cell": "Number 4 of 6. One cell's values scatter about the glass's.", "atoms_in_the_cell": {"Mg": 11, "O": 63, "Sn": 26}, "structure": {"method": "A learned potential's quench, last relaxed in r²SCAN+rVV10 by our DFT code.", "cubic_cell_side_angstrom": 10.67, "positions_angstrom": {"Mg": [[6.7, 3.7, 2.88], [4.26, 5.86, 1.03], [8.65, 2.21, 0.47], [4.01, 4.48, 4.3], [7.91, 8.73, 4.96], [9.11, 9.32, 1.92], [0.61, 3.64, 3.94], [3.47, 7.01, 6.12], [8.98, 3.77, 5.66], [0.45, 4.1, 0.58], [0.64, 9.22, 3.99]], "O": [[5.93, 7.1, 1.23], [4.61, 6.47, 4.64], [10.18, 2.25, 4.97], [10.28, 2.75, 2.35], [1.16, 8.11, 2.45], [2.51, 4.95, 1.43], [7.53, 2.0, 2.05], [5.03, 9.44, 2.23], [9.35, 3.77, 10.27], [3.71, 0.2, 6.24], [2.0, 7.69, 0.12], [9.71, 4.94, 4.32], [6.94, 7.75, 9.54], [3.56, 0.99, 9.0], [10.3, 7.21, 7.48], [3.61, 7.29, 2.36], [4.27, 8.34, 7.49], [6.78, 4.89, 9.42], [0.97, 1.19, 8.32], [10.06, 4.2, 7.37], [6.4, 0.87, 6.72], [7.42, 9.32, 7.04], [8.72, 7.4, 1.37], [7.36, 4.03, 6.83], [0.87, 5.5, 9.93], [1.94, 8.03, 5.2], [4.18, 6.26, 9.77], [10.66, 9.99, 5.87], [7.35, 10.06, 1.05], [7.35, 2.01, 9.51], [7.69, 2.6, 4.58], [7.14, 6.88, 3.97], [2.59, 3.99, 8.0], [7.81, 10.45, 3.67], [9.36, 9.81, 8.58], [2.36, 2.3, 3.05], [5.24, 1.34, 3.94], [4.88, 1.36, 1.08], [4.82, 5.65, 6.98], [10.26, 9.01, 0.21], [8.95, 1.8, 7.42], [2.07, 5.01, 4.3], [10.12, 1.0, 0.23], [4.54, 3.53, 10.35], [5.8, 8.93, 4.92], [6.07, 10.42, 9.19], [9.5, 8.15, 3.85], [1.79, 1.83, 5.85], [2.18, 6.75, 7.62], [7.85, 6.88, 6.53], [4.08, 9.07, 10.52], [1.65, 9.21, 8.52], [4.01, 2.83, 5.56], [10.37, 0.07, 2.89], [5.12, 2.84, 7.89], [4.8, 4.19, 2.39], [0.04, 5.76, 1.85], [9.12, 6.47, 9.61], [2.47, 10.28, 3.32], [1.87, 10.55, 0.6], [5.98, 4.32, 4.67], [7.81, 4.99, 1.89], [1.77, 2.59, 0.48]], "Sn": [[0.03, 1.19, 6.59], [0.9, 1.25, 1.72], [0.02, 7.1, 0.24], [3.15, 7.88, 9.14], [5.34, 9.78, 6.66], [5.26, 1.65, 9.74], [8.99, 6.3, 3.1], [6.37, 5.91, 5.76], [3.27, 1.09, 4.45], [3.48, 3.08, 1.39], [4.71, 4.68, 8.69], [7.78, 0.36, 8.19], [0.93, 5.23, 8.03], [6.04, 2.61, 5.81], [7.53, 6.13, 0.23], [2.81, 9.08, 1.59], [3.04, 2.05, 7.44], [8.48, 7.85, 8.18], [5.4, 7.73, 3.29], [8.97, 1.48, 3.52], [0.96, 8.46, 6.81], [0.45, 10.42, 9.71], [6.23, 0.45, 2.46], [6.02, 8.97, 0.11], [1.84, 6.27, 2.82], [8.35, 3.74, 8.59]]}}, "density": {"method": "The volume that VASP's r²SCAN+rVV10 gave after the learned potential's quench.", "known_error": "It was 4% from the measured density (root mean square) in 45 oxide glasses and dense films.", "g_per_cm3": 5.96}, "thermal_conductivity": {"method": "Calculated by the harmonic theory of Allen and Feldman, in r²SCAN+rVV10 without spin, by our plane-wave PAW DFT code. That relaxed the cell's atoms again at its volume, to 0.003 eV/Å, and found its force constants by perturbation theory, at 500 eV and Γ. They were interpolated to 4×4×4 wavevectors, with the long-ranged forces of the Born charges. A mode's diffusivity sums its couplings to the others by the heat flux, and we gave that sum's delta function a Gaussian's standard deviation of 1.2 meV, which is four spacings of the lower half of the modes. The modes have Bose–Einstein statistics, and the structure is frozen at every temperature. Anharmonicity, the long free paths of sound waves, any electrons' heat and a film's interfaces are left out.", "known_error": "It usually reads low, and it failed its check on films. For about 55 bulk oxide glasses at room temperature, it gave a median 0.8 of the measured value, and 0.65 to 1.1 for eight in ten. About a quarter of those were measured as diffusivities, which we multiplied by our own heat capacities. For 19 oxide and nitride films the median was 0.8 too, but that range was 0.5 to 1.6, and it predicted the changes between one laboratory's films no better than assuming none. In–Zn and In–Ga–Zn oxides read 0.45 to 0.75, and no oxide of Hf or Zr could be checked. Other temperatures are nearly unchecked, and the cold values can be much lower still, as Si₃N₄'s was at 100 K.", "at_300_k_w_per_m_k": 0.901, "along_x_y_and_z_at_300_k_w_per_m_k": [0.978, 0.844, 0.882], "by_temperature_w_per_m_k": {"100 K": 0.45, "150 K": 0.627, "200 K": 0.753, "250 K": 0.84, "300 K": 0.901, "400 K": 0.976, "500 K": 1.02, "600 K": 1.04}}, "dielectric_response": {"method": "Perturbation theory in r²SCAN+rVV10 by our DFT code, on a shifted 2×2×2 mesh, with the ions' part from the harmonic modes at Γ. One soft mode can dominate that part in a cell.", "known_error": "These weren't themselves checked against measurements. In 356 oxide cells both constants were a median 2% above those of a method in VASP, whose static constant erred by about 25% against measured oxides. That one was 1.6 to 1.8 times too high for five of nine films with much La or Zr, and only 0.4 to 0.6 of the four highest measured constants, those of Nb₂O₅, SrTa₂O₆, LaLuO₃ and a bismuth borate.", "electronic_dielectric_constant": 4.02, "static_dielectric_constant": 14.9, "mean_born_charges_e": {"Mg": 2.15, "O": -2.05, "Sn": 4.05}}, "run_times": ["r²SCAN+rVV10 relaxation, perturbation theory with a field and Allen–Feldman sums in our DFT code (100 atoms): 598 s on 16 vCPUs (AMD EPYC)."]}